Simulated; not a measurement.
{"material": "amorphous La₂Si₂O₇ on SiGe", "family": "amorphous insulators on silicon, germanium and other cubic channels", "design": {"channel": "SiGe", "host": "Si", "guest": "La", "share": 0.5, "nitrogen": 0}, "what": "one cell of amorphous La₂Si₂O₇", "formula": "La18O63Si18", "method": "Quenched from the melt with the learned potential PET-MAD, which also gave the vibrations, and relaxed with its cell in r²SCAN (our DFT code). The gap with vibrations is from one snapshot, so its difference from the gap at rest is noisy. A gap is at Γ. It passes over one filled level for every 20 anions, and up to as many empty ones that are spread over fewer than ten atoms. The optical permittivity is from r²SCAN in VASP.", "check_against_measurements": {"summary": "This method failed its check, against internal photoemission from one group on 12 channels and photoemission from seven groups on silicon. Between channels, a change in the insulator's conduction edge over the channel's valence edge was 0.68 eV off (root mean square), where 0.5 was allowed and predicting no change gives 0.70. A change of insulator was 0.69 eV off for electrons, against 0.64, and 0.87 for holes, against 0.92. Without silica, both were about twice as far off as predicting no change. Against internal photoemission, the conduction edges of insulators other than silica lay 0.5 eV too low on silicon, on average, and 0.5 eV too high on germanium. Barriers for holes were 0.7 eV too high on average, and Al₂O₃'s and HfO₂'s on silicon 0.9 to 2.3 eV too high. Nine of the alloy channels weren't compared, SiGe among them. The channel's gap, which the barrier for electrons subtracts, is unchecked, as are the density, the permittivity and the bonds.", "properties": {}}, "caveats": ["By our own rule, a cell is partly crystallised if its cations' strongest Bragg peak is over half a perfect crystal's. Glassy ones have 0.15 to 0.4 of it, and some lie between.", "The hybrid's gaps of these glasses can miss those of real films by about 2 eV either way. Silica's is 9.9 eV against a measured 8.9 (Afanas'ev and Stesmans, 2000)."], "quench_ps": 14.4, "partly_crystallised": false, "density_g_cm3": 4.508, "optical_permittivity_zz": 3.163, "gap_ev": {"r2scan": 4.47, "hse06": 5.564, "dielectric_dependent_pbe0": 6.93, "dielectric_dependent_pbe0_with_vibrations": 6.592}, "cations": {"La": {"anions_around": 7.111, "median_bond_angstrom": 2.497}, "Si": {"anions_around": 4.0, "median_bond_angstrom": 1.63}}, "largest_force_left_ev_angstrom": 0.035, "structure_from_learned_potential": {"lattice_angstrom": [[11.376, 0.0, 0.0], [0.0, 11.376, 0.0], [0.0, 0.0, 11.376]], "sites_fractional": [["O", 0.7782, 0.6702, 0.2765], ["Si", 0.9172, 0.9564, 0.8479], ["O", 0.1546, 0.3239, 0.729], ["O", 0.8153, 0.3438, 0.193], ["Si", 0.3551, 0.4971, 0.6082], ["Si", 0.2482, 0.6784, 0.7667], ["O", 0.2507, 0.5648, 0.6785], ["Si", 0.085, 0.5698, 0.4432], ["O", 0.9101, 0.3701, 0.7641], ["O", 0.5946, 0.3179, 0.2144], ["La", 0.6761, 0.116, 0.2654], ["O", 0.0864, 0.2576, 0.5176], ["O", 0.2962, 0.0865, 0.5834], ["O", 0.115, 0.0245, 0.074], ["O", 0.9875, 0.7616, 0.6381], ["La", 0.1567, 0.428, 0.1509], ["La", 0.3215, 0.7251, 0.3696], ["La", 0.1283, 0.7385, 0.0495], ["O", 0.6944, 0.2093, 0.0362], ["La", 0.5377, 0.4864, 0.8888], ["O", 0.6296, 0.723, 0.7788], ["O", 0.3611, 0.1312, 0.0547], ["Si", 0.6905, 0.3293, 0.109], ["La", 0.3236, 0.9918, 0.1941], ["O", 0.5881, 0.1965, 0.4421], ["O", 0.683, 0.4539, 0.0425], ["O", 0.4235, 0.7986, 0.1625], ["O", 0.925, 0.8232, 0.3837], ["O", 0.3492, 0.3403, 0.1648], ["Si", 0.1509, 0.3573, 0.5935], ["Si", 0.3469, 0.2704, 0.0372], ["O", 0.9365, 0.0945, 0.4269], ["La", 0.832, 0.5853, 0.0986], ["O", 0.8289, 0.6394, 0.8851], ["O", 0.182, 0.0896, 0.851], ["O", 0.9491, 0.5914, 0.4091], ["O", 0.0246, 0.2726, 0.2936], ["O", 0.7711, 0.5175, 0.6653], ["O", 0.6751, 0.0093, 0.655], ["Si", 0.8551, 0.7007, 0.3936], ["Si", 0.112, 0.7989, 0.5886], ["La", 0.838, 0.9468, 0.5586], ["La", 0.0368, 0.2399, 0.876], ["O", 0.3143, 0.9316, 0.4167], ["O", 0.8401, 0.9934, 0.965], ["O", 0.9108, 0.8094, 0.0916], ["Si", 0.6096, 0.282, 0.5543], ["O", 0.8874, 0.1209, 0.1892], ["La", 0.4612, 0.4023, 0.3331], ["Si", 0.9281, 0.2536, 0.1811], ["O", 0.5269, 0.223, 0.6573], ["O", 0.7276, 0.9344, 0.1655], ["O", 0.6809, 0.354, 0.8133], ["O", 0.2221, 0.7916, 0.6793], ["O", 0.2908, 0.3761, 0.5568], ["O", 0.1742, 0.5265, 0.3449], ["O", 0.5117, 0.6452, 0.0218], ["Si", 0.7764, 0.3829, 0.7126], ["La", 0.5999, 0.6232, 0.5809], ["O", 0.2888, 0.6105, 0.1097], ["O", 0.114, 0.932, 0.5355], ["O", 0.917, 0.07, 0.7665], ["La", 0.9657, 0.5773, 0.7385], ["O", 0.0764, 0.4788, 0.5573], ["O", 0.4709, 0.5983, 0.2546], ["O", 0.6968, 0.9628, 0.4155], ["O", 0.0258, 0.5686, 0.091], ["La", 0.9999, 0.952, 0.2478], ["Si", 0.7985, 0.8893, 0.0554], ["O", 0.3976, 0.5668, 0.4925], ["O", 0.5061, 0.7857, 0.4678], ["O", 0.0467, 0.908, 0.8879], ["O", 0.5061, 0.0055, 0.2823], ["O", 0.1725, 0.8328, 0.2311], ["Si", 0.4231, 0.6555, 0.1304], ["O", 0.1595, 0.0948, 0.3786], ["La", 0.3499, 0.1826, 0.7684], ["O", 0.1421, 0.6979, 0.4865], ["Si", 0.2243, 0.0144, 0.4869], ["O", 0.5836, 0.4134, 0.5035], ["O", 0.7038, 0.8108, 0.9756], ["O", 0.3731, 0.6955, 0.8266], ["O", 0.4848, 0.0323, 0.8276], ["O", 0.2182, 0.3085, 0.9826], ["Si", 0.043, 0.1824, 0.407], ["La", 0.6633, 0.137, 0.8165], ["Si", 0.748, 0.7504, 0.8494], ["La", 0.5185, 0.0042, 0.5215], ["O", 0.4405, 0.3129, 0.935], ["La", 0.47, 0.8464, 0.9122], ["O", 0.9978, 0.3023, 0.0689], ["O", 0.7614, 0.7188, 0.4987], ["O", 0.7453, 0.2831, 0.6103], ["O", 0.2681, 0.8938, 0.9647], ["O", 0.1348, 0.6545, 0.8488], ["La", 0.6135, 0.8132, 0.2979], ["O", 0.8356, 0.85, 0.7902], ["Si", 0.1607, 0.9868, 0.9451], ["O", 0.4629, 0.4837, 0.697]]}, "structure_after_r2scan": {"lattice_angstrom": [[11.557, -0.073, -0.415], [-0.073, 11.181, 0.024], [-0.415, 0.024, 11.458]], "sites_fractional": [["O", 0.7714, 0.6698, 0.2669], ["Si", 0.9119, 0.95, 0.8539], ["O", 0.1563, 0.3267, 0.734], ["O", 0.8169, 0.3357, 0.1843], ["Si", 0.3539, 0.4979, 0.6023], ["Si", 0.2531, 0.6818, 0.7637], ["O", 0.2604, 0.5748, 0.6688], ["Si", 0.0779, 0.5734, 0.4459], ["O", 0.9126, 0.378, 0.7743], ["O", 0.6014, 0.3069, 0.2049], ["La", 0.6869, 0.112, 0.2702], ["O", 0.0761, 0.2618, 0.5224], ["O", 0.3032, 0.0881, 0.5834], ["O", 0.1239, 0.0366, 0.0708], ["O", 0.9889, 0.7746, 0.632], ["La", 0.1569, 0.4205, 0.1629], ["La", 0.3135, 0.7209, 0.3652], ["La", 0.1275, 0.7332, 0.0455], ["O", 0.6893, 0.2059, 0.023], ["La", 0.5366, 0.4952, 0.8851], ["O", 0.6329, 0.6994, 0.7798], ["O", 0.3642, 0.134, 0.0464], ["Si", 0.6888, 0.3234, 0.1004], ["La", 0.3265, 0.9962, 0.1895], ["O", 0.5924, 0.2012, 0.44], ["O", 0.6787, 0.455, 0.0437], ["O", 0.4231, 0.8008, 0.1628], ["O", 0.9171, 0.8271, 0.3818], ["O", 0.3533, 0.3368, 0.1701], ["Si", 0.1465, 0.3621, 0.5997], ["Si", 0.3446, 0.2762, 0.0374], ["O", 0.9319, 0.0969, 0.4218], ["La", 0.839, 0.5768, 0.1044], ["O", 0.8367, 0.6292, 0.8945], ["O", 0.1837, 0.0862, 0.8464], ["O", 0.9424, 0.592, 0.4064], ["O", 0.0201, 0.276, 0.2924], ["O", 0.7753, 0.5212, 0.6621], ["O", 0.6775, 0.0014, 0.6526], ["Si", 0.8485, 0.701, 0.3879], ["Si", 0.1116, 0.8065, 0.5854], ["La", 0.8405, 0.9497, 0.5599], ["La", 0.0443, 0.2417, 0.8765], ["O", 0.31, 0.9391, 0.4105], ["O", 0.8334, 0.9862, 0.9629], ["O", 0.91, 0.8122, 0.1025], ["Si", 0.6122, 0.2807, 0.5587], ["O", 0.8913, 0.1104, 0.1818], ["La", 0.4849, 0.3982, 0.3255], ["Si", 0.9283, 0.2472, 0.1736], ["O", 0.5306, 0.2171, 0.6531], ["O", 0.7144, 0.9308, 0.1556], ["O", 0.6844, 0.3624, 0.8132], ["O", 0.22, 0.801, 0.6828], ["O", 0.2808, 0.3752, 0.5618], ["O", 0.16, 0.5287, 0.3503], ["O", 0.499, 0.641, 0.0282], ["Si", 0.7787, 0.3881, 0.7195], ["La", 0.6001, 0.6241, 0.579], ["O", 0.2867, 0.6087, 0.1279], ["O", 0.1172, 0.9385, 0.526], ["O", 0.9103, 0.0662, 0.7729], ["La", 0.963, 0.5889, 0.7379], ["O", 0.0728, 0.4863, 0.5633], ["O", 0.4812, 0.6015, 0.2608], ["O", 0.6982, 0.9645, 0.416], ["O", 0.0308, 0.5636, 0.0931], ["La", 0.0099, 0.9466, 0.2541], ["Si", 0.7944, 0.8855, 0.0585], ["O", 0.3941, 0.5605, 0.4847], ["O", 0.5024, 0.7877, 0.4624], ["O", 0.0428, 0.9054, 0.8965], ["O", 0.5088, 0.0096, 0.2812], ["O", 0.1728, 0.8299, 0.2254], ["Si", 0.4217, 0.6539, 0.1367], ["O", 0.1549, 0.106, 0.3812], ["La", 0.3547, 0.1769, 0.7695], ["O", 0.1374, 0.7053, 0.485], ["Si", 0.2268, 0.0201, 0.483], ["O", 0.5887, 0.4157, 0.5101], ["O", 0.7065, 0.796, 0.975], ["O", 0.378, 0.7029, 0.8282], ["O", 0.4916, 0.031, 0.8313], ["O", 0.2119, 0.3133, 0.992], ["Si", 0.0376, 0.1869, 0.4079], ["La", 0.6729, 0.1345, 0.8126], ["Si", 0.7501, 0.7361, 0.8537], ["La", 0.5202, 0.0053, 0.515], ["O", 0.4266, 0.3282, 0.9366], ["La", 0.4679, 0.8525, 0.9288], ["O", 0.9951, 0.2987, 0.0668], ["O", 0.7558, 0.7163, 0.4861], ["O", 0.7469, 0.2799, 0.6215], ["O", 0.2666, 0.8938, 0.972], ["O", 0.1455, 0.6504, 0.8423], ["La", 0.6102, 0.8093, 0.2983], ["O", 0.836, 0.8357, 0.7933], ["Si", 0.1618, 0.9892, 0.9465], ["O", 0.4652, 0.4827, 0.6913]]}, "run_times": ["r²SCAN and HSE06 on the channel's crystal in our DFT code (8 atoms): 40 s on 16 vCPUs (AMD EPYC).", "melt, quench and vibrations of the glass with PET-MAD, 6 runs (99 atoms): 2,179 to 2,580 s each on 4 vCPUs (AMD EPYC).", "r²SCAN relaxation of the glass in our DFT code, 6 runs (99 atoms): 121 to 336 s each on 16 vCPUs (AMD EPYC, Intel Xeon).", "levels of the glass in our DFT code, once with HSE06 and twice with dielectric-dependent PBE0, 6 runs (99 atoms): 197 to 767 s each on 16 vCPUs (AMD EPYC, Intel Xeon).", "melt and quench of the insulator on the channel with PET-MAD, 10 runs (225 atoms): 513 to 2,473 s each on 16 vCPUs (AMD EPYC, Intel Xeon).", "r²SCAN relaxation of the stack in our DFT code, 10 runs (225 atoms): 178 to 400 s each on 16 vCPUs (AMD EPYC, Intel Xeon)."]}